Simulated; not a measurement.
{"formula": "MnO", "space_group": "Fm-3m", "property": "the elastic constants, and the bulk, shear and Young's moduli", "method": {"name": "small strains, starting from the crystal as relaxed in SCAN", "program": "VASP 6.6.1", "run_in": "SCAN", "as_run": ["VASP strained the relaxed crystal, in SCAN."], "in_general": "The cell is strained slightly along each independent direction, its atoms are relaxed, and the elastic constants are read from the stresses, in the ground state's own method and magnetic order. The moduli are Hill's means for a dense polycrystal at 0 K. They say how a perfect crystal gives at first, and nothing of when it yields or breaks. Our DFT code, VASP or ABINIT gives the forces and stresses, and our own scripts fit the constants to them. Outside our DFT code they also relax the atoms, and they correct VASP's stress for its cutoff."}, "notes": ["VASP strained the relaxed crystal, in SCAN."], "values": {"bulk_modulus_in_GPa": 178, "shear_modulus_in_GPa": 66, "Young's_modulus_in_GPa": 177}, "structure": {"cell": {"a": 4.408}, "sites": [["Mn", "4a", 0, 0, 0], ["O", "4b", 0.5, 0.5, 0.5]], "relaxed_in": "SCAN", "starting_structure": "a measured one from the Crystallography Open Database"}, "notes_on_the_results": {"notes": ["Elastic constants in GPa (atoms relaxed under strains of about 1%, averaged over magnetic domains): C₁₁ = 251, C₁₂ = 142, C₄₄ = 76.1.", "A polycrystal, by Hill's mean: bulk modulus 178 GPa, shear modulus 66.4 GPa, Young's modulus 177 GPa, Poisson's ratio 0.33."]}, "run_times": {"this_calculation": ["The learned potential PET-OMat, finite-difference Hessian to precondition DFT's relaxation, 5 runs (4 atoms): 1 s each on 4 vCPUs (AMD EPYC), summing to 5 s.", "VASP, SCAN relaxation in a fixed cell for the elastic constants, 5 runs (4 atoms, 500 k-points, spin-polarised, 1 step): 2.1 to 6.5 min each on 16 vCPUs, summing to 20 min.", "Together these used 5.2 vCPU-hours."]}}